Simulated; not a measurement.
{"formula": "Sr3AlSb3", "space_group": "Cmce", "property": "point defect", "of": {"defect": "Sr vacancy", "site": ["Sr", "8f", 0, 0.1888, 0.1466]}, "method": {"name": "r²SCAN+rVV10 supercell at one k-point, searched from several starting structures in PBEsol, corrected for its size, and set against HSE06's band edges", "program": "VASP 6.6.1, with our DFT code for the band edges and the permittivity, and pydefect 0.10.1 for the correction", "known_error": "This sort of defect wasn't checked systematically, but donors' levels deeper than 0.1 eV were 0.4 eV from measured ones on average, and anion vacancies' 0.6 eV, and localised holes were up to 0.8 eV too deep; formation energies were 0.5 eV off for Schottky and Frenkel pairs, nearly all in halides, and a like calculation of neutral oxygen vacancies was 0.8 eV off."}, "notes": ["Charges from +4 to −2 were calculated, in a supercell of 56 atoms whose images lie 10.8 Å apart. There, at one mean-value k-point, away from Γ, VASP relaxed 38 defect structures with PBEsol, and then, with r²SCAN+rVV10, the best at each charge that the defect held. A relaxation stops, often at its first step in the second functional, once it is predicted to gain under 4 meV more in the first or 8 meV in the second, and that gain is counted. One that runs out of steps may have up to 50 meV left. The size correction (after Kumagai and Oba) uses a static permittivity of 15.0 to 16.7 by axis. Of two sites it is on the one that is lowest at a charge of −2, by 0.27 eV in PBEsol. Its other charges were started only there, and on another site its levels may differ.", "At a charge of 0 or above, the vacancy's holes can bond the anions around it in many ways. So further starting structures brought those anions together, or moved one towards the empty site. The most promising new structures, if any, were also relaxed in r²SCAN+rVV10, and count where it finds them clearly lower. A still lower one isn't ruled out.", "Only the nearest neighbours are listed, so longer bonds may be left out.", "The remaining notes are on the crystal's structure and ground state.", "Without spin–orbit coupling, a narrow gap in r²SCAN+rVV10 of a compound of Sb, Te, Hg or Tl can be too wide as well as too narrow.", "With spin–orbit coupling a gap in r²SCAN+rVV10 is usually too narrow, so it needn't be nearer the real one than the gap without."], "caution": "Some of these results are doubtful; see the notes after them.", "values": {"host_band_gap_eV": 1.03, "stable_charges": [0, -1, -2], "further_charges_may_be_stable": true, "transition_levels": [{"charges": "0/-1", "above_valence_band_eV": null, "below_conduction_band_eV": null}, {"charges": "-1/-2", "above_valence_band_eV": 0.39, "below_conduction_band_eV": 0.63, "kind": "hole localised at the defect"}], "formation_energy_with_fermi_level_at_valence_band_top_eV": {"+2": 2.79, "0": null, "-1": 2.26, "-2": 2.65}, "formation_energy_with_fermi_level_in_mid_gap_eV": 1.63, "growth_for_these_energies": {"favours_the_defect": "most", "chemical_potentials_from_elements_at_0_K_eV": {"Sr": -2.2}, "in_equilibrium_with": ["solid Sr₅Al₂Sb₆ from the Materials Project"]}, "opposite_growth": {"chemical_potentials_from_elements_at_0_K_eV": {"Sr": -1.51}, "in_equilibrium_with": ["elemental Al", "solid Sr₁₁AlSb₉ (structure by analogy)"], "adds_to_formation_energy_eV": 0.69}, "unpaired_electrons": {"-1": 1, "-2": 0}}, "structure": {"cell": {"a": 20.419, "b": 6.906, "c": 13.525}, "sites": [["Sr", "8f", 0, 0.1888, 0.1466], ["Sr", "16g", 0.1758, 0.1968, 0.8702], ["Al", "8d", 0.4138, 0, 0], ["Sb", "8f", 0, 0.2126, 0.3929], ["Sb", "16g", 0.1605, 0.2114, 0.6223]], "relaxed_in": "r²SCAN+rVV10", "starting_structure": "a calculated one from the Materials Project"}, "ground_state": {"method": "r²SCAN+rVV10", "program": "our DFT code", "energy_above_hull_meV_per_atom": 0, "magnetic_order": "none"}, "notes_on_the_results": {"notes": ["Aligned by the mean electrostatic potential, HSE06's valence-band top lies 0.18 eV below r²SCAN+rVV10's, and its conduction-band bottom 0.07 eV above r²SCAN+rVV10's, whose gap is 0.77 eV with the supercell's settings. These values leave out spin–orbit coupling, which narrows the ground state's gap by 0.18 eV. Unless it is said below, a deep level stays put while those edges move, so its depth changes by that edge's shift.", "The level (0/−1) isn't given: a further hole may well be held like the one before it, but this method can't show how deeply. At the level (−1/−2) the hole is localised on a single Sb (one with 1 Al and 5 Sr neighbours). Its energy is taken from the orbital that it empties, in the distorted cell with that orbital filled, since r²SCAN would spread it out, and moves with the valence-band top from r²SCAN to HSE06. In our tests holes that spread this far over their neighbours came out 0.2 to 0.3 eV too deep in a cell of the usual size. It isn't known whether the defect can turn positive.", "At a charge of −2, its 6 nearest Sb (at first 3.33 to 3.66 Å away) move about 0.05 Å outwards, and its 2 nearest Al (at first 3.41 Å away) move about 0.2 Å inwards. At a charge of −1 the defect has the localised hole. 48% of its orbital is on one Sb. The Sb's bond to Al, of 2.63 Å, lengthens by 0.03 Å, and its 5 bonds to Sr, of 3.30 to 3.47 Å, lengthen by between 0.03 and 0.11 Å.", "At a charge of +2 it or the atoms near it can rearrange, but the best such structure that was found misses being stable by 0.55 eV where it comes nearest: one Sb atom nearby moves 3.0 Å, into the empty site, and then has 2 Al at 2.94 to 3.47 Å, 3 Sb at 3.00 to 3.49 Å and 1 Sr at 3.93 Å.", "The following capture's numbers are only for information, and aren't settled, since the carrier is loosely trapped, and in GaN such a one's emission came out 0.8 eV too low. At a charge of −1 the defect can capture an electron from the conduction-band bottom, which frees 0.63 eV. The atoms then move, by 2.5 amu^½ Å in mass-weighted distance, and give 0.20 eV to phonons, so the emission peaks at 0.44 eV. Of that relaxation, 0.08 eV is the correction for the cell's size, mostly for the ions' polarisation beyond it. The motion and its forces are only those within the cell. By the forces that set off that motion, the phonons' mean energy is 19 meV, and so the Huang–Rhys factor is 10. That makes the band 0.14 eV wide at half its height in the cold, and 0.24 eV at 300 K. The two states' parabolas cross 0.24 eV up, which is the classical barrier to capture without light. Any error in HSE06's gap passes into these energies.", "These further numbers aren't settled. A state at a charge of 0 isn't counted, since this method can't put a further, loosely held hole on the same footing as the trapped first one. If it is counted, then by r²SCAN+rVV10's own states, at +4, +3, +2, +1, 0, −1 and −2, without the trapped one, (0/−1) lies 0.14 eV inside the valence band. A carrier in a wide orbital is counted from its band edge there, and moves with it from r²SCAN to HSE06. The energy of so spread a hole depends on the cell. At its one k-point, the perfect crystal's highest filled level lies 0.28 eV below the valence-band top.", "These numbers aren't settled, and are only for information. With the Fermi level at the valence-band top, the formation energy came out at 2.23 eV or less at a charge of 0. A bound isn't a run's energy, but that of the next charge with a weakly bound carrier added.", "With the Fermi level at the valence-band top, the formation energy is 3.16 eV at a charge of +4 and 2.95 eV at +3. By these runs those charges are never stable, and in a larger cell the defect may not keep them.", "The remaining notes are on the crystal's structure and ground state.", "The ground state's band edges weren't searched for again with spin–orbit coupling, so its gap with that may be too wide."]}, "run_times": {"this_property": ["Our DFT code, r²SCAN single point, 2 runs (28 atoms): 23 s (12 k-points) and 37 s (48 k-points) on 4 vCPUs.", "Our DFT code, r²SCAN single point with band energies, 2 runs (28 atoms, 45 k-points): 31 s (bands at 4 k-points) and 2.0 min (bands at 49 k-points) on 4 vCPUs.", "Our DFT code, r²SCAN single point with band energies (28 atoms, 36 k-points, bands at 4 k-points): 16 s on 16 vCPUs (AMD EPYC).", "Our DFT code, HSE06 single point (28 atoms, 6 k-points): 2.8 min on 32 vCPUs (AMD EPYC).", "Our DFT code, r²SCAN DFPT Γ-point phonons, permittivity and Born charges with their ground state (28 atoms, 45 k-points, further k-points of its own for the field's response): 12 min on 16 vCPUs (AMD EPYC).", "pydefect, finite-size charge corrections, 39 runs: 2 to 3 s each on 4 vCPUs (AMD EPYC), summing to 1.7 min.", "Its runs, timed or not, include those on the perfect crystal, and any on an element, but not those behind its hull of competing phases."]}}